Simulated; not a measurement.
{"material": "amorphous SiO₂/largely crystalline HfO₂ with an oxide layer of 75% B and 25% P", "family": "dipole layers between amorphous silica and largely crystalline hafnia", "design": {"dopant": "P", "codopant": "B", "share": 75}, "added_cations_1e14_per_cm2": {"B": 5.44, "P": 1.81}, "method": "Learned potentials made this structure. NEP89 quenched the two films, and PET-MAD relaxed them, and then, with every mass set to 25 u, melted the middle of the stack at 5000 K, held it at 3200 K for 4.5 ps, cooled it to 1400 K in 9 ps and then to 100 K, and relaxed it. r²SCAN at 500 eV (PAW, Γ point, dipole correction) then relaxed it for up to 12 steps, towards 0.12 eV/Å. Atoms tagged 0 stayed where the potentials put them, and those tagged 2 moved as one body. The undoped stacks' and crystalline oxides' values were calculated beforehand in the DFT code, with the same PAW files. A threshold shift is the vacuum step of a blank, which is the same stack with a layer of HfO₂, less this stack's. In trials with P alone, no chain of bonds joined the silica to the hafnia in 3 of 16 cells. The shift of such a cell is that of two separate faces with the oxide between them, and not of a bonded gate stack.", "check_against_measurements": "This method missed its check: for six elements, differences between mean shifts were 0.32 V off, where 0.25 was allowed and predicting no change gives 0.44. That supports a large change's direction, and not its size. The other quantities are unchecked. No measured shift was compared for B. No measured shift was compared for P.", "limits": "There is no silicon channel, gate metal or fixed charge, and the layer was put at the interface by hand. The potentials have no explicit long-range electrostatics. PET-MAD's energies favour large dipoles more than r²SCAN's do, so it probably exaggerates differences between layers. The slab's free faces can set its gap. The melt's height is fixed by an assumed volume for each oxide, which the added thickness mostly repeats.", "note": "This is one small glass. Its step scatters from glass to glass by 0.6 to 1.2 V, depending on the layer, so only the mean of many is a prediction. A state's shares are as the DFT code divides it among the atoms, and another division would give other shares.", "zero_of_the_shifts": "The blank only adds HfO₂ to HfO₂, which should shift nothing, yet its vacuum step lies 0.26 ± 0.05 V from that of the stack with no layer, for an unknown cause. So the zero of these shifts is unsure by about that much, and those from the blank were mostly more negative than the measured ones.", "threshold_shift_of_all_cells_V": {"mean": -0.31, "standard_error": 0.099, "cells": 124, "mean_from_the_stack_with_no_layer": -0.061}, "r2SCAN": {"vacuum_step_hafnia_less_silica_eV": -0.675, "slab_gap_eV": 4.1, "highest_filled_state_shares": {"Si": 0.0, "O": 0.95, "Hf": 0.05, "B": 0.0, "P": 0.0}, "lowest_empty_state_shares": {"Si": 0.0, "O": 0.4, "Hf": 0.6, "B": 0.01, "P": 0.0}, "threshold_shift_V": -0.744, "largest_force_left_eV_per_angstrom": 0.082, "dopants": {"B": {"effective_coordination_number": 2.96, "oxygen_bond_angstrom": 1.37, "share_of_its_oxygens_on_Si": 0.29, "share_of_its_oxygens_on_Hf": 0.59}, "P": {"effective_coordination_number": 3.99, "oxygen_bond_angstrom": 1.531, "share_of_its_oxygens_on_Si": 0.38, "share_of_its_oxygens_on_Hf": 0.5}}, "Si_O_Si_bridges": 42, "oxygens_on_one_Si": 12, "O_O_bonds": 0}, "structure_from_the_learned_potentials": {"cell_angstrom": [10.5, 10.5, 29.0], "elements": "Si O O Si Si Si Si O O Si Si O Si O O O O O O Si O O Si O O O O Si O Si O Si O O O O O O Si O O O Si O Si O Si Si O Si O Si Si O O Si O O O O O O O Si O Si O O O O O O O O O Hf Hf Hf O O O Hf O Hf O Hf O Hf Hf Hf O O O Hf O O Hf Hf O O Hf Hf O O O Hf O O Hf O O Hf O O O O O Hf Hf O O Hf O O Hf O O Hf Hf O O O O O O O O O O O Hf O O O O O O B O B B O O O O O P O O P B O O O B B", "tags": "0001100000110101011101100110010111110111010011111000110111100100101010101212122222122221221121121121212111221112112121221122122221112112112111221111111111111111111111", "positions_angstrom": [[0.76, 0.581, 5.871], [4.452, 4.374, 8.037], [8.65, 3.185, 6.76], [3.608, 1.432, 13.995], [10.065, 5.292, 10.189], [4.683, 7.5, 6.571], [5.706, 1.906, 5.964], [0.191, 9.733, 6.578], [2.17, 0.05, 5.219], [8.631, 1.666, 6.171], [7.21, 5.667, 10.48], [3.704, 1.782, 12.388], [9.533, 9.768, 7.721], [8.412, 6.896, 14.234], [4.379, 6.017, 5.958], [0.465, 4.475, 11.268], [1.183, 1.844, 6.797], [10.166, 0.476, 11.764], [8.74, 5.758, 10.974], [7.347, 2.766, 11.02], [5.341, 3.475, 5.699], [5.112, 9.758, 9.28], [5.37, 7.415, 11.989], [3.704, 10.429, 7.474], [3.813, 7.754, 7.927], [4.926, 6.613, 18.047], [0.388, 6.651, 9.783], [9.352, 4.511, 7.364], [2.787, 3.875, 6.06], [1.089, 5.361, 12.504], [4.206, 8.718, 5.58], [8.422, 2.982, 14.024], [10.02, 10.182, 9.236], [1.73, 6.554, 17.915], [9.508, 1.764, 14.008], [7.878, 3.147, 12.497], [7.197, 1.58, 5.421], [8.034, 9.775, 10.837], [3.284, 4.286, 9.178], [6.298, 6.092, 11.755], [8.646, 0.603, 7.414], [4.83, 7.608, 10.492], [1.56, 3.396, 7.008], [2.054, 3.38, 8.553], [4.069, 8.466, 9.369], [4.757, 2.089, 14.907], [1.949, 6.876, 10.247], [9.764, 0.358, 13.339], [2.508, 8.382, 9.947], [7.62, 7.162, 7.719], [9.89, 1.242, 5.178], [4.726, 0.668, 8.504], [4.349, 2.249, 11.009], [2.202, 2.147, 14.47], [8.622, 8.436, 7.716], [9.225, 0.39, 10.451], [7.097, 6.668, 9.191], [3.924, 1.454, 9.654], [3.87, 3.756, 10.6], [9.582, 4.357, 8.96], [0.354, 4.46, 6.729], [8.252, 10.092, 13.317], [4.675, 0.869, 5.244], [4.265, 4.461, 6.413], [6.992, 4.093, 10.147], [3.661, 10.243, 5.849], [2.771, 5.785, 9.393], [8.454, 5.859, 7.135], [2.1, 6.43, 11.812], [5.608, 1.663, 7.581], [5.948, 1.983, 11.14], [6.298, 7.531, 6.832], [1.799, 3.859, 18.613], [6.531, 1.585, 23.82], [6.724, 8.654, 20.08], [5.093, 1.584, 22.294], [5.793, 2.757, 16.45], [10.348, 5.079, 22.29], [6.205, 10.332, 22.007], [8.976, 5.078, 23.758], [3.679, 6.839, 21.814], [10.343, 1.583, 22.291], [7.963, 9.779, 18.153], [5.09, 8.585, 22.3], [3.677, 10.337, 21.811], [7.678, 10.332, 23.392], [8.937, 3.323, 21.806], [3.211, 7.764, 18.207], [7.681, 6.831, 23.392], [7.682, 3.328, 23.39], [9.95, 8.605, 15.844], [9.034, 6.743, 18.23], [3.72, 8.589, 23.772], [0.299, 5.338, 18.38], [10.043, 5.06, 20.209], [8.931, 6.833, 21.807], [2.784, 10.315, 19.889], [6.21, 0.014, 19.315], [1.279, 8.584, 23.819], [9.712, 3.516, 18.165], [2.428, 6.833, 23.396], [8.5, 3.28, 19.742], [6.214, 3.332, 21.999], [7.756, 1.288, 19.872], [10.146, 1.84, 20.134], [0.717, 2.107, 18.441], [0.964, 3.331, 21.999], [6.537, 5.079, 23.82], [9.454, 10.394, 19.521], [9.316, 1.042, 17.555], [4.408, 6.827, 15.628], [2.43, 3.331, 23.393], [4.22, 2.584, 17.7], [6.772, 7.08, 16.474], [0.957, 6.833, 22.006], [1.465, 8.038, 14.663], [0.955, 10.334, 22.006], [8.126, 7.222, 19.95], [2.426, 10.334, 23.396], [8.972, 8.583, 23.762], [6.779, 1.046, 17.314], [8.763, 7.1, 16.212], [3.721, 1.584, 23.768], [3.686, 3.33, 21.81], [3.696, 3.125, 19.454], [6.206, 6.834, 22.008], [1.284, 5.081, 23.819], [10.342, 8.584, 22.292], [5.097, 5.081, 22.295], [5.009, 4.709, 20.014], [7.355, 5.234, 20.05], [9.73, 8.531, 20.191], [8.928, 10.334, 21.805], [2.339, 8.446, 19.868], [4.939, 1.504, 20.18], [6.532, 8.582, 23.822], [2.257, 1.779, 19.826], [0.886, 0.033, 18.794], [1.279, 1.587, 23.82], [5.673, 4.817, 16.403], [3.376, 8.454, 14.762], [1.757, 4.342, 13.555], [3.725, 5.082, 23.764], [8.971, 1.578, 23.765], [9.013, 7.984, 12.221], [0.318, 9.99, 14.127], [0.783, 3.604, 15.602], [1.599, 3.343, 14.507], [8.435, 1.792, 10.258], [9.257, 6.963, 13.217], [8.058, 0.541, 17.498], [6.686, 3.552, 18.667], [7.36, 2.798, 15.168], [9.34, 4.267, 14.391], [4.32, 7.583, 13.131], [10.023, 5.472, 16.295], [5.435, 6.309, 16.612], [4.388, 9.743, 18.874], [10.413, 6.284, 13.115], [7.923, 9.072, 12.203], [6.268, 4.559, 19.502], [3.553, 10.338, 14.166], [3.126, 8.918, 16.679], [6.5, 8.618, 12.368], [10.199, 4.445, 15.419], [0.423, 8.854, 14.922]]}, "structure_after_r2SCAN": {"cell_angstrom": [10.5, 10.5, 29.0], "elements": "Si O O Si Si Si Si O O Si Si O Si O O O O O O Si O O Si O O O O Si O Si O Si O O O O O O Si O O O Si O Si O Si Si O Si O Si Si O O Si O O O O O O O Si O Si O O O O O O O O O Hf Hf Hf O O O Hf O Hf O Hf O Hf Hf Hf O O O Hf O O Hf Hf O O Hf Hf O O O Hf O O Hf O O Hf O O O O O Hf Hf O O Hf O O Hf O O Hf Hf O O O O O O O O O O O Hf O O O O O O B O B B O O O O O P O O P B O O O B B", "tags": "0001100000110101011101100110010111110111010011111000110111100100101010101212122222122221221121121121212111221112112121221122122221112112112111221111111111111111111111", "positions_angstrom": [[0.76, 0.581, 5.871], [4.452, 4.374, 8.037], [8.65, 3.185, 6.76], [3.663, 1.514, 13.985], [10.086, 5.283, 10.192], [4.683, 7.5, 6.571], [5.706, 1.906, 5.964], [0.191, 9.733, 6.578], [2.17, 0.05, 5.219], [8.631, 1.666, 6.171], [7.235, 5.658, 10.477], [3.705, 1.84, 12.372], [9.533, 9.768, 7.721], [8.469, 6.914, 14.139], [4.379, 6.017, 5.958], [0.506, 4.459, 11.247], [1.183, 1.844, 6.797], [10.201, 0.543, 11.714], [8.761, 5.73, 10.988], [7.36, 2.769, 10.974], [5.341, 3.475, 5.699], [5.13, 9.76, 9.261], [5.422, 7.426, 11.957], [3.704, 10.429, 7.474], [3.813, 7.754, 7.927], [5.002, 6.748, 17.952], [0.402, 6.652, 9.794], [9.352, 4.511, 7.364], [2.787, 3.875, 6.06], [1.152, 5.349, 12.473], [4.206, 8.718, 5.58], [8.466, 3.024, 13.971], [10.06, 10.196, 9.211], [1.797, 6.642, 17.843], [9.537, 1.794, 13.981], [7.914, 3.144, 12.44], [7.197, 1.58, 5.421], [8.083, 9.795, 10.802], [3.28, 4.294, 9.168], [6.312, 6.074, 11.744], [8.646, 0.603, 7.414], [4.897, 7.601, 10.449], [1.56, 3.396, 7.008], [2.054, 3.38, 8.553], [4.094, 8.465, 9.367], [4.807, 2.236, 14.841], [1.972, 6.876, 10.234], [9.827, 0.408, 13.293], [2.545, 8.383, 9.96], [7.62, 7.162, 7.719], [9.89, 1.242, 5.178], [4.726, 0.668, 8.504], [4.358, 2.266, 10.99], [2.238, 2.172, 14.49], [8.622, 8.436, 7.716], [9.257, 0.422, 10.412], [7.135, 6.672, 9.198], [3.919, 1.447, 9.652], [3.885, 3.772, 10.576], [9.582, 4.357, 8.96], [0.354, 4.46, 6.729], [8.342, 10.085, 13.274], [4.675, 0.869, 5.244], [4.265, 4.461, 6.413], [7.007, 4.097, 10.103], [3.661, 10.243, 5.849], [2.767, 5.796, 9.342], [8.454, 5.859, 7.135], [2.18, 6.394, 11.776], [5.608, 1.663, 7.581], [5.957, 1.994, 11.102], [6.298, 7.531, 6.832], [1.796, 3.984, 18.5], [6.522, 1.729, 23.698], [6.744, 8.788, 19.977], [5.084, 1.728, 22.172], [5.835, 2.911, 16.401], [10.34, 5.223, 22.168], [6.196, 10.477, 21.886], [8.967, 5.222, 23.636], [3.67, 6.983, 21.693], [10.334, 1.728, 22.17], [7.974, 9.899, 18.041], [5.082, 8.729, 22.178], [3.668, 10.481, 21.69], [7.67, 10.476, 23.27], [8.929, 3.468, 21.685], [3.253, 7.876, 18.154], [7.672, 6.976, 23.271], [7.673, 3.473, 23.268], [10.009, 8.681, 15.742], [9.06, 6.859, 18.106], [3.711, 8.733, 23.65], [0.321, 5.466, 18.274], [10.053, 5.211, 20.09], [8.922, 6.978, 21.686], [2.78, 10.454, 19.777], [6.208, 0.143, 19.211], [1.27, 8.728, 23.698], [9.712, 3.659, 18.053], [2.42, 6.978, 23.275], [8.504, 3.413, 19.628], [6.205, 3.476, 21.877], [7.745, 1.43, 19.757], [10.138, 1.984, 20.012], [0.713, 2.235, 18.311], [0.956, 3.476, 21.877], [6.528, 5.224, 23.698], [9.453, 10.531, 19.409], [9.292, 1.193, 17.446], [4.436, 6.917, 15.539], [2.421, 3.476, 23.272], [4.221, 2.754, 17.583], [6.799, 7.274, 16.339], [0.949, 6.978, 21.884], [1.519, 8.086, 14.547], [0.947, 10.479, 21.884], [8.142, 7.357, 19.829], [2.417, 10.479, 23.274], [8.963, 8.728, 23.641], [6.759, 1.162, 17.233], [8.796, 7.204, 16.115], [3.712, 1.728, 23.647], [3.678, 3.474, 21.689], [3.678, 3.267, 19.344], [6.197, 6.979, 21.887], [1.276, 5.225, 23.698], [10.334, 8.728, 22.17], [5.088, 5.225, 22.174], [5.012, 4.839, 19.894], [7.358, 5.371, 19.916], [9.726, 8.666, 20.064], [8.919, 10.478, 21.684], [2.331, 8.591, 19.768], [4.917, 1.639, 20.053], [6.523, 8.727, 23.701], [2.246, 1.912, 19.699], [0.872, 0.171, 18.68], [1.27, 1.731, 23.699], [5.78, 4.972, 16.297], [3.414, 8.541, 14.708], [1.821, 4.344, 13.53], [3.716, 5.227, 23.643], [8.962, 1.723, 23.643], [9.114, 8.001, 12.144], [0.42, 10.07, 14.055], [0.798, 3.657, 15.566], [1.639, 3.371, 14.499], [8.437, 1.799, 10.192], [9.338, 6.975, 13.143], [8.046, 0.666, 17.399], [6.688, 3.69, 18.53], [7.414, 2.882, 15.124], [9.395, 4.309, 14.297], [4.354, 7.672, 13.063], [10.069, 5.58, 16.172], [5.497, 6.454, 16.515], [4.395, 9.845, 18.788], [10.494, 6.301, 13.055], [8.01, 9.07, 12.158], [6.27, 4.696, 19.374], [3.658, 10.419, 14.146], [3.108, 9.002, 16.609], [6.597, 8.591, 12.329], [10.23, 4.518, 15.34], [0.493, 8.916, 14.828]]}, "run_times": ["melt and quench of 2 cells with the learned potential PET-MAD, 64 runs (166 atoms): 1,981 to 5,864 s each on 4 vCPUs (AMD EPYC, Intel Xeon).", "r²SCAN relaxation, 127 runs (166 atoms): 99 to 917 s each on 16 vCPUs (AMD EPYC, Intel Xeon).", "HSE06 single point, 4 runs (166 atoms): 399 to 1,049 s each on 16 vCPUs (AMD EPYC, Intel Xeon)."]}